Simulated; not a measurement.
{"material": "Y₅Ge₃ on AlN(0001)", "family": "contacts to nitride semiconductors", "design": {"semiconductor": "AlN", "face": "(0001)", "contact": "Y5Ge3"}, "name": "Y₅Ge₃ on AlN(0001)", "semiconductor": "AlN", "semiconductor_face": "(0001)", "contact": "Y5Ge3", "contact_structure": "Mn₅Si₃ type", "contact_space_group": "P6_3/mcm", "spin": "none, so any magnetic order is left out", "terminating_element": null, "segregated_element": null, "method": "Periodic cells of alternating semiconductor and contact, each with two interfaces and its own orientation of the contact, which takes the strain. The learned potential PET-MAD chose each cell's endings and arrangement. Our DFT code then relaxed all but the semiconductor's middle in r²SCAN (PAW, 480 eV). A barrier joins r²SCAN's Fermi level to the bulk's HSE06 band edges through the electrostatic potential in that middle, with spin–orbit coupling in the valence edge. It is the named face's, and the interface energy is the mean of that face's and the opposite one's. The interface energy is against the bulk semiconductor and the strained contact, whose strain energy is the learned potential's, at the chemical potentials given, which are in the middle of any range that is left free, and against the pure element for any added atoms. That with no reservoir has each cell at the potentials that favour it least, of those that the two crystals allow. A relaxation has settled once its forces are under 0.12 eV/Å and the next step promises under 0.03 eV, or once they are under 0.35 eV/Å and two steps have gained under 0.03 eV.", "check_against_measurements": {"summary": "This method failed its comparison with measurements on such contacts. Against published electron barriers of 13 contacts on GaN and AlN, it was 1.16 eV off (root mean square), though studies of n-type and p-type layers differ by more than that among themselves. Within one study, the difference between two contacts was 1.00 eV off, which is worse than the 0.42 eV of predicting none. AlGaN₂, BN, most compounds and interface energies are unchecked. That comparison came before the search was made to favour stoichiometric faces, and a rerun of most of its cases was still worse than predicting none. The calculated gaps of GaN and AlN are 3.15 and 5.61 eV, against a measured 3.43 (Liu et al., MRS Proceedings) and 6.02 (Physical Review B 82, 075208, 2010). So these values are this method's, and aren't known to be a real contact's.", "properties": {}}, "notes": ["with one cell, the barrier is that of the arrangement found, and another search could give a different one", "on this polar face the barrier is rough, as the potential's slope in the semiconductor's middle is followed in a straight line to the face", "every interface is clean and at 0 K; the search lets the outer 3 to 4 Å of each crystal mix, which for a reactive metal can take up most or all of the contact, as that may be only 11 Å thick", "the search is short and can miss the lowest arrangement, and the barriers have no image lowering or band bending", "the k-mesh is shifted to leave out the zone's centre, so states at a band's very edge aren't sampled; a negative barrier means that the Fermi level lies in the band, and its size is rough", "VASP supplied the band edges' small steps from the k-mesh to the true extrema, and the spin–orbit shift", "in choosing the cells, any more or less N than a stoichiometric face has was priced at whichever end of the semiconductor's range of chemical potentials favours it least", "the search could add or remove outer atoms, so the element that meets the contact needn't be the one that usually ends this face"], "electron_barrier_eV": 1.76, "hole_barrier_eV": 3.85, "hse06_band_gap_eV": 5.61, "interface_energy_J_per_m2": 1.53, "interface_energy_with_no_reservoir_J_per_m2": 1.53, "values_are": "means over the cells", "cells_without_a_result": 0, "barrier_standard_error_eV": 0.27, "barrier_standard_error_is": "from the 0.27 eV by which such a contact's cells usually scatter", "chemical_potentials_against_the_elements_eV": {"Al": -1.63, "N": -1.63, "Y": -0.76, "Ge": -1.27}, "cells": [{"contact_face": "(0001)", "contact_strains_percent": [-3.3, -3.3], "area_angstrom2": 58.5, "formula": "Al63Ge15N63Y25", "electron_barrier_eV": 1.76, "hole_barrier_eV": 3.85, "interface_energy_J_per_m2": 1.53, "rough_electron_barrier_at_the_opposite_face_eV": 2.49, "k_mesh": [4, 4, 1], "largest_force_eV_per_angstrom": 0.106, "relaxation_settled": true, "thickest_mixed_layer_angstrom": 0.0, "contact_atoms": 40, "contact_atoms_over_3.6_angstrom_from_the_semiconductors": 30, "structure_from_the_learned_potential": {"lattice_angstrom": [[-1.553, 8.069, 0.0], [-6.212, -5.38, 0.0], [-2.644, -5.587, 39.863]], "species": ["Y", "Ge", "Ge", "Ge", "Y", "Y", "Y", "Y", "N", "N", "N", "N", "N", "N", "N", "Al", "Al", "Al", "Al", "Al", "Al", "Al", "N", "N", "N", "N", "N", "N", "N", "Al", "Al", "Al", "Al", "Al", "Al", "Al", "N", "N", "N", "N", "N", "N", "N", "Al", "Al", "Al", "Al", "Al", "Al", "Al", "N", "N", "N", "N", "N", "N", "N", "Al", "Al", "Al", "Al", "Al", "Al", "Al", "N", "N", "N", "N", "N", "N", "N", "Al", "Al", "Al", "Al", "Al", "Al", "Al", "N", "N", "N", "N", "N", "N", "N", "Al", "Al", "Al", "Al", "Al", "Al", "Al", "N", "N", "N", "N", "N", "N", "N", "Al", "Al", "Al", "Al", "Al", "Al", "Al", "N", "N", "N", "N", "N", "N", "N", "Al", "Al", "Al", "Al", "Al", "Al", "Al", "N", "N", "N", "N", "N", "N", "N", "Al", "Al", "Al", "Al", "Al", "Al", "Al", "Ge", "Ge", "Ge", "Y", "Y", "Y", "Y", "Y", "Y", "Y", "Y", "Ge", "Ge", "Ge", "Y", "Y", "Y", "Y", "Y", "Ge", "Ge", "Ge", "Y", "Y", "Y", "Y", "Y", "Ge", "Ge", "Ge", "Y", "Y"], "cartesian_positions_angstrom": [[-2.394, 3.664, -14.578], [-6.047, 0.488, -13.917], [-0.73, 1.442, -13.796], [-4.253, 5.664, -13.755], [-3.308, 0.325, -12.69], [-5.755, 3.442, -12.32], [-1.96, 6.35, -11.959], [-6.269, -1.861, -11.896], [-4.702, -2.74, -10.415], [-3.11, 0.034, -10.393], [-4.689, 2.727, -10.4], [-7.73, 2.604, -10.353], [-6.27, -0.066, -10.321], [-1.489, 2.721, -10.263], [-3.066, 5.44, -10.194], [-3.097, 1.858, -9.758], [-4.632, 4.528, -9.701], [-4.63, -0.887, -9.693], [-6.169, 1.737, -9.667], [-6.216, -3.685, -9.644], [-1.606, -0.838, -9.59], [-1.59, 4.467, -9.539], [-3.114, 1.802, -7.838], [-4.65, -0.904, -7.816], [-4.666, 4.489, -7.808], [-6.199, 1.777, -7.791], [-6.203, -3.612, -7.777], [-1.563, -0.866, -7.742], [-1.556, 4.479, -7.699], [-4.653, 2.696, -7.188], [-4.658, -2.696, -7.175], [-3.121, 0.026, -7.165], [-1.557, 2.667, -7.167], [-3.122, 5.388, -7.155], [-6.2, -0.008, -7.156], [-7.748, 2.677, -7.147], [-4.66, -2.689, -5.289], [-6.204, -0.002, -5.276], [-3.114, 0.006, -5.283], [-4.656, 2.692, -5.295], [0.007, -0.006, -5.271], [-1.555, 2.678, -5.281], [-3.114, 5.382, -5.274], [-6.211, -3.589, -4.673], [-1.555, 4.48, -4.681], [-4.658, -0.899, -4.669], [-6.204, 1.791, -4.671], [-1.556, -0.894, -4.674], [-3.109, 1.795, -4.671], [-4.662, 4.483, -4.674], [-6.212, -3.586, -2.781], [-1.553, 4.483, -2.781], [-4.659, -0.897, -2.781], [-6.212, 1.793, -2.781], [-1.553, -0.897, -2.781], [-3.106, 1.793, -2.781], [-4.659, 4.483, -2.781], [-4.659, -2.69, -2.193], [-6.212, 0.0, -2.193], [-3.106, 0.0, -2.193], [-4.659, 2.69, -2.193], [0.0, 0.0, -2.193], [-1.553, 2.69, -2.193], [-3.106, 5.38, -2.193], [-4.659, -2.69, -0.294], [-6.212, 0.0, -0.294], [-3.106, 0.0, -0.294], [-4.659, 2.69, -0.294], [0.0, 0.0, -0.294], [-1.553, 2.69, -0.294], [-3.106, 5.38, -0.294], [-6.212, -3.586, 0.294], [-1.553, 4.483, 0.294], [-4.659, -0.897, 0.294], [-6.212, 1.793, 0.294], [-1.553, -0.897, 0.294], [-3.106, 1.793, 0.294], [-4.659, 4.483, 0.294], [-6.212, -3.586, 2.193], [-1.553, 4.483, 2.193], [-4.659, -0.897, 2.193], [-6.212, 1.793, 2.193], [-1.553, -0.897, 2.193], [-3.106, 1.793, 2.193], [-4.659, 4.483, 2.193], [-4.659, -2.69, 2.781], [-6.212, 0.0, 2.781], [-3.106, 0.0, 2.781], [-4.659, 2.69, 2.781], [0.0, 0.0, 2.781], [-1.553, 2.69, 2.781], [-3.106, 5.38, 2.781], [-4.664, -2.694, 4.726], [-6.21, 0.001, 4.736], [-3.106, -0.007, 4.734], [-4.659, 2.696, 4.681], [-0.0, 0.007, 4.679], [-1.549, 2.688, 4.683], [-3.11, 5.376, 4.682], [-6.23, -3.595, 5.268], [-1.575, 4.471, 5.244], [-4.659, -0.908, 5.266], [-6.214, 1.824, 5.243], [-1.524, -0.911, 5.245], [-3.106, 1.814, 5.237], [-4.65, 4.478, 5.259], [-4.655, -0.916, 7.292], [-6.218, 1.848, 7.154], [-1.595, 4.474, 7.155], [-3.098, 1.829, 7.142], [-4.646, 4.462, 7.184], [-1.494, -0.918, 7.158], [-6.249, -3.602, 7.209], [-6.296, 0.057, 7.592], [-4.65, 2.675, 7.761], [-3.005, 0.044, 7.59], [-3.122, 5.38, 7.778], [-4.663, -2.797, 7.704], [-6.206, -5.378, 7.818], [-1.571, 2.711, 7.777], [-6.229, 0.031, 9.481], [-4.663, 2.638, 9.692], [-3.05, 0.017, 9.479], [-3.126, 5.396, 9.714], [-4.639, -2.673, 9.68], [-7.752, 2.698, 9.809], [-1.61, 2.736, 9.726], [-6.194, 1.711, 10.292], [-4.642, -0.858, 9.411], [-1.508, 4.566, 10.238], [-4.655, 4.431, 10.339], [-3.119, 1.712, 10.249], [-1.607, -0.877, 10.312], [-6.244, -3.498, 10.387], [-6.964, 0.16, 12.59], [-4.732, 3.909, 12.868], [-2.578, 0.231, 12.488], [-7.468, 3.029, 12.932], [-1.874, 2.963, 12.94], [-4.781, -1.871, 12.556], [-4.675, 1.285, 14.105], [-3.258, 6.053, 14.149], [-5.942, 4.412, 15.809], [-6.64, -1.069, 15.867], [-1.572, 1.06, 16.115], [-3.156, 3.416, 15.778], [-7.219, 1.838, 15.84], [-3.795, -0.877, 16.048], [-4.81, 1.584, 17.553], [-3.077, 5.801, 17.561], [-4.778, -1.741, 19.007], [-1.936, 2.986, 19.334], [-7.46, 3.082, 19.312], [-6.88, 0.179, 19.327], [-2.543, 0.193, 18.994], [-4.729, 3.97, 19.347], [-3.255, 6.137, 20.951], [-4.535, 1.326, 20.941], [-5.92, 4.397, 22.312], [-6.634, -1.048, 22.304], [-1.506, 1.1, 23.264], [-3.128, 3.42, 22.446], [-7.21, 1.85, 22.452], [-3.756, -0.861, 22.786], [-4.936, 1.629, 24.406], [-3.015, 5.673, 24.455]]}, "structure_relaxed_in_r2scan": {"lattice_angstrom": [[-1.553, 8.069, 0.0], [-6.212, -5.38, 0.0], [-2.669, -5.75, 39.915]], "species": ["Y", "Ge", "Ge", "Ge", "Y", "Y", "Y", "Y", "N", "N", "N", "N", "N", "N", "N", "Al", "Al", "Al", "Al", "Al", "Al", "Al", "N", "N", "N", "N", "N", "N", "N", "Al", "Al", "Al", "Al", "Al", "Al", "Al", "N", "N", "N", "N", "N", "N", "N", "Al", "Al", "Al", "Al", "Al", "Al", "Al", "N", "N", "N", "N", "N", "N", "N", "Al", "Al", "Al", "Al", "Al", "Al", "Al", "N", "N", "N", "N", "N", "N", "N", "Al", "Al", "Al", "Al", "Al", "Al", "Al", "N", "N", "N", "N", "N", "N", "N", "Al", "Al", "Al", "Al", "Al", "Al", "Al", "N", "N", "N", "N", "N", "N", "N", "Al", "Al", "Al", "Al", "Al", "Al", "Al", "N", "N", "N", "N", "N", "N", "N", "Al", "Al", "Al", "Al", "Al", "Al", "Al", "N", "N", "N", "N", "N", "N", "N", "Al", "Al", "Al", "Al", "Al", "Al", "Al", "Ge", "Ge", "Ge", "Y", "Y", "Y", "Y", "Y", "Y", "Y", "Y", "Ge", "Ge", "Ge", "Y", "Y", "Y", "Y", "Y", "Ge", "Ge", "Ge", "Y", "Y", "Y", "Y", "Y", "Ge", "Ge", "Ge", "Y", "Y"], "cartesian_positions_angstrom": [[-2.435, 3.583, -14.554], [-6.082, 0.414, -13.889], [-0.671, 1.404, -13.773], [-4.252, 5.668, -13.714], [-3.289, 0.377, -12.701], [-5.594, 3.331, -12.477], [-1.975, 6.376, -11.962], [-6.23, -1.91, -11.89], [-4.703, -2.71, -10.332], [-3.11, 0.038, -10.35], [-4.692, 2.724, -10.364], [-7.751, 2.604, -10.276], [-6.267, -0.066, -10.277], [-1.483, 2.719, -10.217], [-3.065, 5.44, -10.153], [-3.096, 1.859, -9.766], [-4.643, 4.527, -9.724], [-4.632, -0.877, -9.678], [-6.176, 1.747, -9.675], [-6.209, -3.686, -9.633], [-1.61, -0.84, -9.576], [-1.584, 4.47, -9.542], [-3.112, 1.804, -7.81], [-4.649, -0.898, -7.777], [-4.666, 4.488, -7.789], [-6.199, 1.776, -7.764], [-6.203, -3.612, -7.742], [-1.567, -0.867, -7.707], [-1.555, 4.48, -7.676], [-4.654, 2.698, -7.198], [-4.655, -2.695, -7.184], [-3.122, 0.031, -7.164], [-1.556, 2.67, -7.177], [-3.124, 5.386, -7.17], [-6.201, -0.006, -7.161], [-7.747, 2.675, -7.154], [-4.659, -2.688, -5.276], [-6.204, -0.001, -5.262], [-3.114, 0.009, -5.266], [-4.657, 2.694, -5.284], [0.008, -0.006, -5.258], [-1.555, 2.678, -5.269], [-3.114, 5.382, -5.265], [-6.21, -3.588, -4.685], [-1.555, 4.48, -4.694], [-4.658, -0.899, -4.679], [-6.203, 1.792, -4.681], [-1.556, -0.894, -4.685], [-3.109, 1.798, -4.68], [-4.661, 4.483, -4.684], [-6.212, -3.586, -2.781], [-1.553, 4.483, -2.781], [-4.659, -0.897, -2.781], [-6.212, 1.793, -2.781], [-1.553, -0.897, -2.781], [-3.106, 1.793, -2.781], [-4.659, 4.483, -2.781], [-4.659, -2.69, -2.193], [-6.212, 0.0, -2.193], [-3.106, 0.0, -2.193], [-4.659, 2.69, -2.193], [0.0, 0.0, -2.193], [-1.553, 2.69, -2.193], [-3.106, 5.38, -2.193], [-4.659, -2.69, -0.294], [-6.212, 0.0, -0.294], [-3.106, 0.0, -0.294], [-4.659, 2.69, -0.294], [0.0, 0.0, -0.294], [-1.553, 2.69, -0.294], [-3.106, 5.38, -0.294], [-6.212, -3.586, 0.294], [-1.553, 4.483, 0.294], [-4.659, -0.897, 0.294], [-6.212, 1.793, 0.294], [-1.553, -0.897, 0.294], [-3.106, 1.793, 0.294], [-4.659, 4.483, 0.294], [-6.212, -3.586, 2.193], [-1.553, 4.483, 2.193], [-4.659, -0.897, 2.193], [-6.212, 1.793, 2.193], [-1.553, -0.897, 2.193], [-3.106, 1.793, 2.193], [-4.659, 4.483, 2.193], [-4.659, -2.69, 2.781], [-6.212, 0.0, 2.781], [-3.106, 0.0, 2.781], [-4.659, 2.69, 2.781], [0.0, 0.0, 2.781], [-1.553, 2.69, 2.781], [-3.106, 5.38, 2.781], [-4.662, -2.698, 4.683], [-6.217, 0.004, 4.686], [-3.102, -0.002, 4.69], [-4.659, 2.697, 4.681], [0.0, 0.008, 4.68], [-1.546, 2.69, 4.682], [-3.108, 5.376, 4.682], [-6.214, -3.586, 5.291], [-1.56, 4.479, 5.273], [-4.664, -0.907, 5.251], [-6.214, 1.806, 5.264], [-1.536, -0.903, 5.266], [-3.103, 1.805, 5.255], [-4.66, 4.487, 5.282], [-4.663, -0.915, 7.138], [-6.218, 1.813, 7.162], [-1.565, 4.48, 7.177], [-3.099, 1.812, 7.146], [-4.665, 4.488, 7.196], [-1.521, -0.908, 7.167], [-6.22, -3.585, 7.215], [-6.211, 0.008, 7.691], [-4.657, 2.684, 7.757], [-3.094, -0.0, 7.643], [-3.11, 5.378, 7.798], [-4.662, -2.691, 7.796], [-6.206, -5.375, 7.814], [-1.562, 2.699, 7.798], [-6.19, 0.018, 9.562], [-4.658, 2.643, 9.66], [-3.084, 0.002, 9.488], [-3.114, 5.377, 9.72], [-4.643, -2.677, 9.738], [-7.763, 2.69, 9.77], [-1.59, 2.717, 9.734], [-6.197, 1.75, 10.278], [-4.621, -0.832, 10.104], [-1.501, 4.545, 10.288], [-4.651, 4.42, 10.348], [-3.116, 1.716, 10.222], [-1.609, -0.886, 10.272], [-6.238, -3.542, 10.437], [-6.995, -0.033, 12.652], [-4.76, 3.635, 12.803], [-2.713, -0.027, 12.434], [-7.552, 2.804, 13.0], [-1.948, 2.748, 12.98], [-4.844, -2.134, 12.875], [-4.714, 1.077, 14.226], [-3.307, 5.814, 14.267], [-5.947, 4.153, 15.937], [-6.693, -1.292, 15.971], [-1.584, 0.85, 16.248], [-3.184, 3.177, 15.863], [-7.26, 1.599, 15.878], [-3.826, -1.105, 16.1], [-4.846, 1.353, 17.622], [-3.093, 5.596, 17.632], [-4.798, -1.962, 19.043], [-1.968, 2.774, 19.416], [-7.477, 2.872, 19.428], [-6.905, -0.03, 19.408], [-2.57, -0.022, 19.041], [-4.751, 3.754, 19.412], [-3.293, 5.946, 21.023], [-4.52, 1.104, 21.018], [-5.919, 4.188, 22.366], [-6.642, -1.259, 22.335], [-1.47, 0.936, 23.397], [-3.131, 3.218, 22.529], [-7.215, 1.645, 22.515], [-3.749, -1.051, 22.892], [-4.943, 1.42, 24.473], [-3.028, 5.482, 24.515]]}}], "run_times": ["structure search with the learned potential PET-MAD (166 atoms): 483 s on 16 vCPUs (Intel Xeon).", "r²SCAN relaxation in our DFT code (166 atoms): 301 s on 16 vCPUs (AMD EPYC).", "r²SCAN single point in our DFT code (166 atoms): 630 s on 16 vCPUs (Intel Xeon)."]}